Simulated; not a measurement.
{"material": "β-Al₀.₅In₀.₅GaO₃/β-Al₀.₂₅Ga₁.₇₅O₃ on β-Ga₂O₃(001)", "family": "junctions of β-Ga₂O₃'s alloys", "design": {"substrate": "beta-Ga2O3", "face": "001", "first": "beta-Al0.5In0.5GaO3", "second": "beta-Al0.25Ga1.75O3"}, "junction": "β-Al₀.₅In₀.₅GaO₃/β-Al₀.₂₅Ga₁.₇₅O₃ on β-Ga₂O₃(001)", "structure": "β-gallia", "substrate": "β-Ga₂O₃", "face": "(001)", "method": {"program": "dft", "version": "0.2.0 for most permittivities and relaxations of superlattices", "settings": "PAW at 520 eV. Each layer is relaxed in r²SCAN as a strained bulk crystal. Its band edges are those of a dielectric-dependent hybrid, which is PBE0 with its share of exact exchange set once to the inverse of the layer's electronic permittivity in r²SCAN. r²SCAN adds the shifts from a finer k-mesh and from spin–orbit coupling. The potentials at the atoms of an r²SCAN superlattice line up the two layers, whose middles are held while the interfaces relax, and the barriers are the mean of its two interfaces'."}, "check_against_measurements": {"summary": "The barrier for electrons was compared with 10 measured junctions of β-(Al,Ga)₂O₃ on β-Ga₂O₃ (Bhuiyan et al., 2020, 2021 and 2023; Wakabayashi et al., 2018), each a valence offset from photoemission plus measured gaps, with up to 52% Al, which was rounded to eighths. Its mean error was 0.07 eV in a value and 0.12 eV in a change between two junctions, but nine of the ten come from one laboratory and are uncertain by 0.15 to 0.2 eV, and four are on (100), which isn't offered here since its calculated value depends by up to 0.2 eV on where the alloy's cell is cut. The barrier for holes, on which the type of alignment rests, failed its check, and the face's effect, alloys with In or more Al, other substrates and the gaps are unchecked.", "properties": {"barrier for electrons": {"bar": "met", "least_change_taken_as_resolved": "0.2 eV"}}, "failed": {"barrier for holes": "an error in a change of 0.133 eV, against a bar of 0.06 and 0.125 for predicting no change"}}, "warnings": "An alloy is one small ordered cell, the interfaces are undoped, and the atoms don't vibrate. Whether a layer could be grown, or would relax its strain, separate or take another structure, is untested.", "definitions": "The barrier for electrons is the second layer's conduction edge less the first's, and that for holes is the first's valence edge less the second's. Of the four methods, the last is the result, and the only one that the check against measurements speaks of. The substrate only sets the lattice in the plane. Strain is positive under tension, against a lattice that in an alloy is interpolated linearly between calculated ones.", "barriers_from_the_first_layer_into_the_second_eV": {"r²SCAN": {"electrons": 0.18, "holes": 0.202}, "HSE06": {"electrons": 0.23, "holes": 0.217}, "dielectric-dependent hybrid": {"electrons": 0.222, "holes": 0.196}, "that hybrid with spin–orbit coupling": {"electrons": 0.221, "holes": 0.195}}, "calculated_alignment": "straddling (type I)", "layers": [{"material": "β-Al₀.₅In₀.₅GaO₃", "is_an_ordered_model_of_an_alloy": true, "strains_along_the_cell_vectors_in_the_plane_percent": [-2.02, -1.97], "principal_strains_in_the_plane_percent": [-2.02, -1.97], "strain_along_the_growth_percent": 1.73, "mean_bonds_A": {"In–O": 2.13, "Al–O": 1.955, "Ga–O in tetrahedra": 1.841}, "electronic_permittivity_r2scan": 3.63, "share_of_exact_exchange": 0.276, "orbitals_of_the_edges_r2scan": {"valence": {"O 2p": 0.984, "Ga 3d": 0.01}, "conduction": {"O 2s": 0.281, "O 2p": 0.089, "In 5s": 0.232, "In 5p": 0.013, "Al 3s": 0.072, "Ga 4s": 0.302, "Ga 4p": 0.009}}, "gap_eV": {"r²SCAN": 2.763, "HSE06": 3.837, "dielectric-dependent hybrid": 4.813, "that hybrid with spin–orbit coupling": 4.815}, "structure_before_relaxing_A": {"symbols": ["O", "O", "O", "O", "O", "O", "O", "O", "O", "O", "O", "O", "In", "Al", "In", "Al", "Ga", "Ga", "Ga", "Ga"], "cell": [[12.254, 0.0, 0.0], [0.0, 3.039, 0.0], [-1.325409, 0.0, 5.788433]], "positions": [[1.876115, 0.0, 0.636728], [8.003115, 1.5195, 0.636728], [5.737354, 0.0, 1.487627], [11.864354, 1.5195, 1.487627], [9.554854, 0.0, 2.529545], [3.427854, 1.5195, 2.529545], [1.373737, 0.0, 3.258888], [7.500737, 1.5195, 3.258888], [5.191237, 0.0, 4.300806], [-0.935763, 1.5195, 4.300806], [9.052476, 0.0, 5.151705], [2.925476, 1.5195, 5.151705], [7.671462, 0.0, 1.817568], [1.544462, 1.5195, 1.817568], [3.257129, 0.0, 3.970865], [9.384129, 1.5195, 3.970865], [10.879431, 0.0, 1.186629], [4.752431, 1.5195, 1.186629], [0.04916, 0.0, 4.601804], [6.17616, 1.5195, 4.601804]]}, "structure_after_relaxing_A": {"symbols": ["O", "O", "O", "O", "O", "O", "O", "O", "O", "O", "O", "O", "In", "Al", "In", "Al", "Ga", "Ga", "Ga", "Ga"], "cell": [[12.254, 0.0, 0.0], [0.0, 3.039, 0.0], [-1.319117, 0.0, 5.817896]], "positions": [[1.738834, -0.0, 0.640081], [8.173853, 1.5195, 0.595891], [5.606272, -0.0, 1.463696], [11.862342, 1.5195, 1.456907], [9.720097, 0.0, 2.680736], [3.267965, 1.5195, 2.35381], [1.214786, -0.0, 3.13716], [7.666918, 1.5195, 3.464086], [5.328612, 0.0, 4.3542], [-0.927459, 1.5195, 4.360989], [9.19605, 0.0, 5.177815], [2.76103, 1.5195, 5.222005], [7.685194, -0.0, 1.931999], [1.407566, 1.5195, 1.752576], [3.249689, 0.0, 3.885897], [9.527317, 1.5195, 4.06532], [10.880198, -0.0, 1.184404], [4.627253, 1.5195, 1.117411], [0.054685, 0.0, 4.633492], [6.307631, 1.5195, 4.700485]]}}, {"material": "β-Al₀.₂₅Ga₁.₇₅O₃", "is_an_ordered_model_of_an_alloy": true, "strains_along_the_cell_vectors_in_the_plane_percent": [0.46, 0.53], "principal_strains_in_the_plane_percent": [0.46, 0.53], "strain_along_the_growth_percent": -0.31, "mean_bonds_A": {"Al–O": 1.949, "Ga–O": 1.999, "Ga–O in tetrahedra": 1.846}, "electronic_permittivity_r2scan": 3.67, "share_of_exact_exchange": 0.272, "orbitals_of_the_edges_r2scan": {"valence": {"O 2p": 0.985, "Ga 4p": 0.006, "Ga 3d": 0.006}, "conduction": {"O 2s": 0.313, "O 2p": 0.026, "Al 3s": 0.04, "Ga 4s": 0.609, "Ga 4p": 0.011}}, "gap_eV": {"r²SCAN": 3.146, "HSE06": 4.284, "dielectric-dependent hybrid": 5.231, "that hybrid with spin–orbit coupling": 5.231}, "structure_before_relaxing_A": {"symbols": ["O", "O", "O", "O", "O", "O", "O", "O", "O", "O", "O", "O", "Al", "Ga", "Ga", "Ga", "Ga", "Ga", "Ga", "Ga"], "cell": [[12.254, 0.0, 0.0], [0.0, 3.039, 0.0], [-1.379751, 0.0, 5.600458]], "positions": [[1.870137, 0.0, 0.61605], [7.997137, 1.5195, 0.61605], [5.723388, 0.0, 1.439318], [11.850388, 1.5195, 1.439318], [9.531107, 0.0, 2.4474], [3.404107, 1.5195, 2.4474], [1.343142, 0.0, 3.153058], [7.470142, 1.5195, 3.153058], [5.150861, 0.0, 4.16114], [-0.976139, 1.5195, 4.16114], [9.004112, 0.0, 4.984407], [2.877112, 1.5195, 4.984407], [7.654398, 0.0, 1.758544], [1.527398, 1.5195, 1.758544], [3.219851, 0.0, 3.841914], [9.346851, 1.5195, 3.841914], [10.868291, 0.0, 1.148094], [4.741291, 1.5195, 1.148094], [0.005958, 0.0, 4.452364], [6.132958, 1.5195, 4.452364]]}, "structure_after_relaxing_A": {"symbols": ["O", "O", "O", "O", "O", "O", "O", "O", "O", "O", "O", "O", "Al", "Ga", "Ga", "Ga", "Ga", "Ga", "Ga", "Ga"], "cell": [[12.254, 0.0, 0.0], [0.0, 3.039, 0.0], [-1.396486, 0.0, 5.599711]], "positions": [[1.843575, 0.0, 0.601526], [7.944416, 1.5195, 0.662049], [5.793474, 0.0, 1.457774], [11.838712, 1.5195, 1.433347], [9.459689, 0.0, 2.403429], [3.411451, 1.5195, 2.442727], [1.345476, 0.0, 3.159349], [7.452186, 1.5195, 3.119068], [5.154377, -0.0, 4.171498], [-1.017407, 1.5195, 4.142018], [8.970772, 0.0, 4.974599], [2.899218, 1.5195, 5.010889], [7.633197, -0.0, 1.765073], [1.512568, 1.5195, 1.756513], [3.24458, 0.0, 3.853358], [9.325012, 1.5195, 3.817096], [10.842099, -0.0, 1.146138], [4.790543, 1.5195, 1.178612], [-0.018542, 0.0, 4.432052], [6.149741, 1.5195, 4.47]]}}], "superlattice": {"thicknesses_A": {"β-Al₀.₂₅Ga₁.₇₅O₃": 14.0, "β-Al₀.₅In₀.₅GaO₃": 14.5}, "atoms_held": [1, 4, 7, 10, 13, 16, 19, 21, 23, 25, 26, 28, 31, 34, 37, 39, 41, 44, 46, 48, 51, 53, 54, 56, 58, 60, 63, 66, 69, 72, 75, 78, 80, 82, 85, 88, 91, 93, 95, 98], "structure_before_relaxing_A": {"symbols": ["O", "O", "O", "O", "O", "O", "O", "O", "O", "O", "O", "O", "O", "O", "O", "O", "O", "O", "O", "O", "O", "O", "O", "O", "O", "O", "O", "O", "O", "O", "Al", "Al", "Al", "Ga", "Ga", "Ga", "Ga", "Ga", "Ga", "Ga", "Ga", "Ga", "Ga", "Ga", "Ga", "Ga", "Ga", "Ga", "Ga", "Ga", "O", "O", "O", "O", "O", "O", "O", "O", "O", "O", "O", "O", "O", "O", "O", "O", "O", "O", "O", "O", "O", "O", "O", "O", "O", "O", "O", "O", "O", "O", "In", "In", "Al", "Al", "In", "In", "In", "Al", "Al", "Al", "Ga", "Ga", "Ga", "Ga", "Ga", "Ga", "Ga", "Ga", "Ga", "Ga"], "cell": [[12.254, 0.0, 0.0], [0.0, 3.039, 0.0], [5.464992, 0.0, 28.544018]], "positions": [[1.843575, 0.0, 0.601526], [12.701089, 0.0, 6.201237], [11.304603, 0.0, 11.800948], [7.944416, 1.5195, 0.662049], [6.54793, 1.5195, 6.26176], [5.151444, 1.5195, 11.861471], [5.793474, 0.0, 1.457774], [4.396988, 0.0, 7.057485], [3.000502, 0.0, 12.657196], [11.838712, 1.5195, 1.433347], [10.442226, 1.5195, 7.033058], [9.04574, 1.5195, 12.632769], [9.459689, 0.0, 2.403429], [8.063203, 0.0, 8.00314], [6.666717, 0.0, 13.602851], [3.411451, 1.5195, 2.442727], [2.014965, 1.5195, 8.042438], [12.872479, 1.5195, 13.642149], [1.345476, 0.0, 3.159349], [12.20299, 0.0, 8.75906], [7.452186, 1.5195, 3.119068], [6.0557, 1.5195, 8.718779], [5.154377, 0.0, 4.171498], [3.757891, 0.0, 9.771209], [11.236593, 1.5195, 4.142018], [9.840107, 1.5195, 9.741729], [8.970772, 0.0, 4.974599], [7.574286, 0.0, 10.57431], [2.899218, 1.5195, 5.010889], [13.756732, 1.5195, 10.6106], [7.633197, 0.0, 1.765073], [6.236711, 0.0, 7.364784], [4.840225, 0.0, 12.964495], [1.512568, 1.5195, 1.756513], [12.370082, 1.5195, 7.356224], [10.973596, 1.5195, 12.955935], [3.24458, 0.0, 3.853358], [1.848094, 0.0, 9.453069], [9.325012, 1.5195, 3.817096], [7.928526, 1.5195, 9.416807], [10.842099, 0.0, 1.146138], [9.445613, 0.0, 6.745849], [8.049127, 0.0, 12.34556], [4.790543, 1.5195, 1.178612], [3.394057, 1.5195, 6.778323], [14.251571, 1.5195, 12.378034], [12.235458, 0.0, 4.432052], [10.838972, 0.0, 10.031763], [6.149741, 1.5195, 4.47], [4.753255, 1.5195, 10.069711], [9.84206, 0.0, 17.548307], [8.522943, 0.0, 23.366203], [4.023079, 1.5195, 17.504117], [14.957962, 1.5195, 23.322013], [13.709498, 0.0, 18.371922], [12.390381, 0.0, 24.189818], [7.711568, 1.5195, 18.365132], [6.392451, 1.5195, 24.183029], [5.569323, 0.0, 19.588962], [16.504206, 0.0, 25.406858], [11.371191, 1.5195, 19.262036], [10.052074, 1.5195, 25.079932], [10.637129, 0.0, 14.22749], [9.318012, 0.0, 20.045386], [7.998895, 0.0, 25.863282], [4.835261, 1.5195, 14.554416], [15.770144, 1.5195, 20.372312], [14.451027, 1.5195, 26.190208], [14.750955, 0.0, 15.44453], [13.431838, 0.0, 21.262426], [12.112721, 0.0, 27.080322], [8.494884, 1.5195, 15.451318], [7.175767, 1.5195, 21.269214], [5.85665, 1.5195, 27.087111], [6.364393, 0.0, 16.268145], [5.045276, 0.0, 22.086041], [15.980159, 0.0, 27.903936], [12.183373, 1.5195, 16.312334], [10.864256, 1.5195, 22.13023], [9.545139, 1.5195, 27.948127], [15.78842, 0.0, 18.840224], [14.469303, 0.0, 24.658121], [9.510792, 1.5195, 18.660802], [8.191675, 1.5195, 24.478698], [12.672032, 0.0, 14.976227], [11.352915, 0.0, 20.794122], [10.033798, 0.0, 26.612018], [6.69566, 1.5195, 15.15565], [5.376543, 1.5195, 20.973546], [16.311426, 1.5195, 26.791442], [6.729424, 0.0, 18.09263], [5.410307, 0.0, 23.910526], [12.730479, 1.5195, 18.025637], [11.411362, 1.5195, 23.843533], [9.477028, 0.0, 15.723822], [8.157911, 0.0, 21.541718], [6.838794, 0.0, 27.359614], [3.475974, 1.5195, 15.790814], [14.410857, 1.5195, 21.608711], [13.09174, 1.5195, 27.426607]]}, "structure_after_relaxing_A": {"symbols": ["O", "O", "O", "O", "O", "O", "O", "O", "O", "O", "O", "O", "O", "O", "O", "O", "O", "O", "O", "O", "O", "O", "O", "O", "O", "O", "O", "O", "O", "O", "Al", "Al", "Al", "Ga", "Ga", "Ga", "Ga", "Ga", "Ga", "Ga", "Ga", "Ga", "Ga", "Ga", "Ga", "Ga", "Ga", "Ga", "Ga", "Ga", "O", "O", "O", "O", "O", "O", "O", "O", "O", "O", "O", "O", "O", "O", "O", "O", "O", "O", "O", "O", "O", "O", "O", "O", "O", "O", "O", "O", "O", "O", "In", "In", "Al", "Al", "In", "In", "In", "Al", "Al", "Al", "Ga", "Ga", "Ga", "Ga", "Ga", "Ga", "Ga", "Ga", "Ga", "Ga"], "cell": [[12.254, 0.0, 0.0], [0.0, 3.039, 0.0], [5.464992, 0.0, 28.544018]], "positions": [[1.810273, -0.0, 0.548149], [12.701089, 0.0, 6.201237], [11.268165, -0.0, 11.796339], [7.979624, 1.5195, 0.703283], [6.54793, 1.5195, 6.26176], [5.192751, 1.5195, 11.896251], [5.819613, 0.0, 1.437781], [4.396988, 0.0, 7.057485], [3.070375, 0.0, 12.739595], [11.824901, 1.5195, 1.444024], [10.442226, 1.5195, 7.033058], [9.003071, 1.5195, 12.600911], [9.47618, 0.0, 2.404355], [8.063203, 0.0, 8.00314], [6.728277, 0.0, 13.708787], [3.401314, 1.5195, 2.442115], [2.014965, 1.5195, 8.042438], [12.894675, 1.5195, 13.520209], [1.340361, 0.0, 3.144473], [12.20299, 0.0, 8.75906], [7.45852, 1.5195, 3.12975], [6.0557, 1.5195, 8.718779], [5.153563, 0.0, 4.155743], [3.757891, 0.0, 9.771209], [11.239097, 1.5195, 4.159317], [9.840107, 1.5195, 9.741729], [8.970772, 0.0, 4.974599], [7.553546, -0.0, 10.575012], [2.899218, 1.5195, 5.010889], [13.794831, 1.5195, 10.615799], [7.650368, 0.0, 1.80422], [6.236711, 0.0, 7.364784], [4.934165, 0.0, 13.034385], [1.501408, 1.5195, 1.708735], [12.370082, 1.5195, 7.356224], [10.89699, 1.5195, 12.936504], [3.225275, -0.0, 3.847179], [1.848094, 0.0, 9.453069], [9.344817, 1.5195, 3.817569], [7.928526, 1.5195, 9.416807], [10.846018, 0.0, 1.104506], [9.445613, 0.0, 6.745849], [8.017002, -0.0, 12.358152], [4.795178, 1.5195, 1.210667], [3.394057, 1.5195, 6.778323], [14.344596, 1.5195, 12.354938], [12.235458, 0.0, 4.432052], [10.831287, -0.0, 10.026881], [6.149741, 1.5195, 4.47], [4.768732, 1.5195, 10.09015], [9.818401, -0.0, 17.542919], [8.522943, 0.0, 23.366203], [4.086744, 1.5195, 17.509097], [14.957962, 1.5195, 23.322013], [13.709498, 0.0, 18.371922], [12.390783, 0.0, 24.154348], [7.711568, 1.5195, 18.365132], [6.399112, 1.5195, 24.199736], [5.569323, 0.0, 19.588962], [16.493303, -0.0, 25.389312], [11.371191, 1.5195, 19.262036], [10.061138, 1.5195, 25.101074], [10.691163, 0.0, 14.325212], [9.318012, 0.0, 20.045386], [8.02071, 0.0, 25.869299], [4.815839, 1.5195, 14.393916], [15.770144, 1.5195, 20.372312], [14.438763, 1.5195, 26.192587], [14.81477, 0.0, 15.548528], [13.431838, 0.0, 21.262426], [12.157127, 0.0, 27.029349], [8.439934, 1.5195, 15.397562], [7.175767, 1.5195, 21.269214], [5.823608, 1.5195, 27.076408], [6.316596, -0.0, 16.238398], [5.045276, 0.0, 22.086041], [15.935024, -0.0, 27.854018], [12.182933, 1.5195, 16.33583], [10.864256, 1.5195, 22.13023], [9.66548, 1.5195, 28.031935], [15.78842, 0.0, 18.840224], [14.442072, -0.0, 24.657993], [9.510792, 1.5195, 18.660802], [8.214015, 1.5195, 24.479521], [12.763248, 0.0, 15.039722], [11.352915, 0.0, 20.794122], [10.056338, -0.0, 26.667057], [6.615528, 1.5195, 15.111602], [5.376543, 1.5195, 20.973546], [16.283644, 1.5195, 26.740105], [6.712316, -0.0, 18.080921], [5.410307, 0.0, 23.910526], [12.739473, 1.5195, 18.038037], [11.411362, 1.5195, 23.843533], [9.433526, -0.0, 15.736416], [8.157911, 0.0, 21.541718], [6.815982, 0.0, 27.297122], [3.57131, 1.5195, 15.7663], [14.410857, 1.5195, 21.608711], [13.092697, 1.5195, 27.472621]]}}, "run_times": ["r²SCAN relaxation of a strained layer in the DFT code, 2 runs (20 atoms): 27 to 42 s each on 16 vCPUs (AMD EPYC, Intel Xeon).", "r²SCAN bands and permittivity of a strained layer in the DFT code, 2 runs (20 atoms): 69 to 83 s each on 16 vCPUs (AMD EPYC).", "r²SCAN, HSE06, dielectric-dependent hybrid and spin–orbit levels of a strained layer in the DFT code, 2 runs (20 atoms): 65 to 134 s each on 16 vCPUs (AMD EPYC, Intel Xeon).", "r²SCAN relaxation of the superlattice (100 atoms): 111 s on 16 vCPUs (AMD EPYC)."]}